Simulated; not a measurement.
{"formula": "Li3CrCl6", "space_group": "R-3", "property": "band gap", "method": {"name": "HSE06, without phonons or spin–orbit coupling", "program": "dft", "known_error": "In our tests on 44 magnetic insulators of 3d metals, HSE06 missed the measured gap, mostly an edge of absorption, by 0.7 eV on average, and was usually too wide."}, "notes": ["The least direct gap is taken within one spin.", "HSE06's band edges were sought on its k-mesh, at points where the ground state's bands lie at or near their edges, and where its own levels pointed to a narrower gap. So a place that symmetry doesn't fix is usually taken from those bands, and is only rough.", "Excitations within a partly filled d shell can absorb light far below this gap.", "Coordinates of k are in the reciprocal axes of the conventional cell.", "The remaining notes are on the crystal's structure and ground state.", "r²SCAN+U can choose the wrong magnetic order, or give one to a crystal that really has none."], "caution": "The crystal's structure or ground state is in some doubt; see the notes after the results.", "structure": {"cell": {"a": 10.581, "c": 12.551}, "sites": [["Li", "18f", 0.0565, 0.2703, 0.2014], ["Cr", "3a", 0, 0, 0], ["Cr", "3b", 0, 0, 0.5], ["Cl", "18f", 0.0177, 0.1939, 0.3955], ["Cl", "18f", 0.0239, 0.1884, 0.887]], "relaxed_in": "r²SCAN+U (U = 1 eV on Cr)", "starting_structure": "a calculated one from the Alexandria database"}, "values": {"band_gap_eV": 4.13, "gap_type": "indirect", "valence_top_at": "near k = (0, 0.67, 0.33)", "conduction_bottom_at": "Γ", "least_direct_gap_eV": 4.19, "least_direct_gap_at": "near k = (0.33, 0.33, 0)", "sizes_of_the_largest_moments_within_atomic_spheres_μB": {"Cr": 2.78}}, "ground_state": {"method": "r²SCAN+U", "program": "dft", "energy_above_hull_meV_per_atom": 43, "band_gap_eV": 2.96, "magnetic_order": "ferromagnetic", "kind_of_order_is_decided_in_this_method": false}, "notes_on_the_results": {"notes": ["Both edges belong to the majority spin.", "The remaining notes are on the crystal's structure and ground state.", "Another structure of this formula, one built by analogy in space group P-31c, lies 31 meV per atom below the crystal.", "The magnetic order is undecided, since the lowest states are too close to rank with confidence.", "The gap depends on the order: in r²SCAN+U and on the same k-points, another state, with opposed spins and no net moment, has a gap that is 0.13 eV wider."]}, "run_times": {"this_property": ["HSE06 single point with band energies (20 atoms, 3×3×3 k-mesh, bands at 4 k-points, spin-polarised): 69 s on 16 vCPUs (Intel Xeon)."]}}